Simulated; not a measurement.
{"formula": "MoRh2Ir", "space_group": "Amm2", "property": "Mössbauer parameters", "of": {"nucleus": "193Ir"}, "method": {"name": "r²SCAN", "program": "dft", "known_error": "These runs use's own PAW data, which differ from the ground state's."}, "notes": ["Spin–orbit coupling is left out, which can move the gradients at and beside Ir. In our tests it moved some heavy elements' by next to nothing, and Bi's in Bi₂Se₃ by over half."], "values": {"sites": {"Ir": {"isomer_shift_mm_per_s": 0.91, "quadrupole_splitting_mm_per_s": 0.63, "Vzz_1e21_V_per_m2": 3.91, "asymmetry": 0.51, "Vzz_axis": "at 70° to its shortest bond (to Rh)"}}}, "structure": {"cell": {"a": 4.356, "b": 5.48, "c": 9.468}, "sites": [["Mo", "2a", 0, 0, 0], ["Mo", "2b", 0.5, 0, 0.3318], ["Rh", "2a", 0, 0, 0.5002], ["Rh", "2b", 0.5, 0, 0.8325], ["Rh", "4d", 0, 0.2499, 0.2506], ["Ir", "4e", 0.5, 0.2485, 0.5828]], "relaxed_in": "r²SCAN", "starting_structure": "a calculated one from the Open Quantum Materials Database"}, "ground_state": {"method": "r²SCAN", "program": "dft", "energy_above_hull_meV_per_atom": 0, "magnetic_order": "none"}, "notes_on_the_results": {"notes": ["The parameters are for atoms at rest. Velocities are for the γ ray of 73 keV. The splitting has the sign of eQVzz, for the ground level's tabulated quadrupole moment Q of +751 mb (Stone, IAEA, INDC(NDS)-0833, 2021).", "By Löwdin's projections in the DFT code, Ir's d orbitals hold 7.84 electrons, and dxy + dx²−y² − (dxz + dyz)/2 − dz² is −0.02, with z along the axis of Vzz. These counts move charge from anions to cations, so they compare only between sites with like neighbours, and to about 0.03 electron. A positive imbalance makes Vzz more positive, but uneven p orbitals, which aren't counted, often outweigh it.", "The isomer shift is against Ir metal, from the density at the nucleus by a straight line that is fitted to the measured shifts of 7 sites. So few sites make the known error itself unsure, and five of them are complex ions, which we calculated in salts of our own choice."]}, "run_times": {"this_property": ["r²SCAN single point with electric field gradients (8 atoms, 3,744 k-points): 1.9 min on 4 vCPUs (Intel Xeon).", "r²SCAN single point with electric field gradients on a coarser k-mesh as a check (8 atoms, 1,728 k-points): 2.3 min on 4 vCPUs (Intel Xeon).", "r²SCAN single point (8 atoms, 864 k-points): 67 s on 4 vCPUs (AMD EPYC).", "Together these used 21 vCPU-minutes."]}}